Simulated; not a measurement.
{"formula": "RaVN2", "space_group": "Cmce", "property": "electric field gradients and quadrupole couplings", "method": {"name": "r²SCAN", "program": "dft", "known_error": "In our tests on 74 crystals, 83 quadrupole couplings of various elements lay typically 10% from the measured ones, and within 25% four times in five, though small ones can be far off."}, "notes": ["The gradients are for atoms at rest. Vzz is the tensor's principal value of largest size. A coupling is the size of eQVzz/h, for the isotope's tabulated quadrupole moment Q (Stone, IAEA, INDC(NDS)-0833, 2021). A site's number counts its element's sites in the structure's order.", "We haven't compared a gradient at Ra with measurement, so the known error doesn't cover it.", "The values leave out spin–orbit coupling.", "The remaining notes are on the crystal's structure and ground state.", "Nearly all the compounds of Ra from which the hull is built are copies of like elements' compounds, so a missing competing phase is likelier than usual."], "caution": "Some of these results are doubtful; see the notes after them.", "values": {"sites": {"Ra": {"Vzz_1e21_V_per_m2": -27.7, "asymmetry": 0.44}, "V": {"Vzz_1e21_V_per_m2": -5.48, "asymmetry": 0.93, "Vzz_axis": "at 54° to its shortest bond (to N)", "isotope": "51V", "quadrupole_coupling_size_MHz": 6.89, "highest_NQR_line_MHz": 1.34}, "N1": {"Vzz_1e21_V_per_m2": -2.76, "asymmetry": 0.17, "isotope": "14N", "quadrupole_coupling_size_MHz": 1.37, "highest_NQR_line_MHz": 1.08}, "N2": {"Vzz_1e21_V_per_m2": 1.95, "asymmetry": 0.97, "isotope": "14N", "quadrupole_coupling_size_MHz": 0.966, "highest_NQR_line_MHz": 0.957}}}, "structure": {"cell": {"a": 5.883, "b": 12.018, "c": 7.91}, "sites": [["Ra", "8f", 0, 0.1669, 0.0693], ["V", "8f", 0, 0.0516, 0.641], ["N", "8e", 0.25, 0.3933, 0.25], ["N", "8f", 0, 0.1032, 0.4176]], "relaxed_in": "r²SCAN", "starting_structure": "a guess, made by putting other elements into another crystal's structure, with its cell estimated from like compounds, by learned potentials and a fit to DFT's volumes"}, "ground_state": {"method": "r²SCAN", "program": "dft", "energy_above_hull_meV_per_atom": 13, "magnetic_order": "none"}, "notes_on_the_results": {"notes": ["By Löwdin's projections, V's d orbitals hold 3.61 electrons, and dxy + dx²−y² − (dxz + dyz)/2 − dz² is −0.08, with z along the axis of Vzz. These counts move charge from anions to cations, so they compare only between sites with like neighbours, and to about 0.03 electron. A positive imbalance makes Vzz more positive, but uneven p orbitals, which aren't counted, often outweigh it.", "Where the asymmetry is near 1, Vzz's sign and axis say little.", "The remaining notes are on the crystal's structure and ground state.", "In r²SCAN, a gap as narrow as this crystal's is often half the real one, or less."]}, "run_times": {"this_property": ["r²SCAN single point with electric field gradients (16 atoms, 160 k-points): 42 s on 4 vCPUs (Intel Xeon).", "r²SCAN single point (16 atoms, 160 k-points): 67 s on 4 vCPUs (Intel Xeon).", "Together these used 7.3 vCPU-minutes."]}}